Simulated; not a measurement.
{"formula": "Y3Pd2Au", "space_group": "Cmmm", "property": "optical response and colour of a metal", "method": {"name": "r²SCAN", "program": "dft", "known_error": "In our tests on 21 metals, its reflectance near 633 nm missed the measured one by 4 percentage points in the median, but by 19 to 28 in copper, TiN and AuAl₂, and in an earlier test by 38 in VN."}, "notes": ["The spectrum is that of independent particles, without local fields or spin–orbit coupling. The free electrons' damping isn't calculated, but taken as 0.1 eV. The transitions between bands are smeared by 0.1 eV, and their lifetimes, which would smooth peaks and dips, are left out.", "A reflectance is a flat surface's at normal incidence, and the colour is that of its mirror reflection in daylight. They and ε are means over polarisations. The film is free-standing and has that mean ε, and the sunlight is AM1.5G. The sphere is far smaller than the wavelength, and a value for a range is a mean over photon energy.", "The lowest plasmon is taken as the first energy at which ε₁ rises through zero with an ε₂ under 2, or under 5 if that zero is sharp. The strongest peak of energy loss can lie far higher. Over 8 eV ε₁ often grazes zero, so the plasmon can be many eV wide, and another zero could have counted. Its energy hasn't been tested against measurement."], "caution": "The crystal's structure or ground state is in some doubt; see the notes after the results.", "structure": {"cell": {"a": 5.004, "b": 14.969, "c": 3.521}, "sites": [["Y", "2a", 0, 0, 0], ["Y", "4i", 0, 0.3307, 0], ["Pd", "4j", 0, 0.1667, 0.5], ["Au", "2c", 0.5, 0, 0.5]], "relaxed_in": "r²SCAN", "starting_structure": "a calculated one from the Alexandria database"}, "values": {"unscreened_plasma_energy_of_free_electrons_eV": 5.78, "least_unscreened_plasma_energy_over_polarisations_eV": 5.62, "polarisation_of_plasmon_and_onset": "none, as they are those of the mean ε", "lowest_plasmon_eV": 11.04, "interband_onset_eV": null, "reflectance_percent": {"450 nm": 31, "550 nm": 46, "633 nm": 55, "650 nm": 55}, "permittivity_at_633_nm": {"ε1": -4.8, "ε2": 8.5}, "interband_ε2": {"0.5 eV": 33, "0.75 eV": 11, "1 eV": 8.0, "1.25 eV": 8.2, "1.5 eV": 7.0, "2 eV": 7.7, "3 eV": 4.6, "5 eV": 11}, "plasmonic_quality_−ε1/ε2_at_633_nm": 0.57, "colour_CIELAB": {"L*": 74, "a*": 3, "b*": 18, "C*": 19}, "sunlight_absorbed_by_an_opaque_piece_percent": 38, "daylight_through_a_10_nm_film_percent": 52, "width_of_hyperbolic_range_eV": 0.0, "absorption_of_a_small_sphere_in_water_um2_per_um3": {"400 to 700 nm": 34, "700 to 1350 nm": 8.6}, "mean_interband_ε2_from_800_to_2500_nm": 11}, "ground_state": {"method": "r²SCAN", "program": "dft", "energy_above_hull_meV_per_atom": 43, "magnetic_order": "none"}, "notes_on_the_results": {"notes": ["The free electrons' plasma energy is 5.78 eV (6.0 along a, 5.6 along b and 5.7 along c). The mean ε₁ first rises through zero at 2.72 eV, but with an ε₂ of 5.4 that is too damped to count as a plasmon. The lowest zero that is sharp, or has little loss, is the plasmon at 11.04 eV.", "Up to 8 eV, the mean ε₂ of the transitions between bands has a local peak of 12 at 4.8 eV. It is already over 1 at 0.3 eV, the lowest energy that is looked at, so no onset is given. A clear window, in which it stays under 1 just above the plasmon, is looked for only where the plasmon lies under 5 eV.", "At 633 nm, depending on the polarisation, it reflects 52% along a, 53% along b and 59% along c, a contrast of 7 points.", "Between 0.5 and 5 eV, a small sphere of it in water absorbs with its most prominent peak at 2.36 eV, where its cross-section for each volume is 40 μm² per μm³ and ε is −2.4 + 5.6i for the polarisation that absorbs most. The sphere's plasmon needs ε₁ near −3.5 and a small ε₂.", "From 2.58 eV to 2.76 eV, ε₁ is negative for one polarisation and positive for another, and that is the widest of several such stretches. But to count as hyperbolic it has to be larger in size than ε₂ in both, and no such range is 0.05 eV wide. Within that stretch it comes nearest at 2.71 eV, where ε is 0.27 + 6.0i along a, −0.24 + 5.6i along b and −0.18 + 4.7i along c.", "The remaining notes are on the crystal's structure and ground state.", "Another structure of this formula, one built by analogy with a form of Dy₃NiPd₂, in space group P2_1/m, lies 43 meV per atom below the crystal."]}, "run_times": {"this_property": ["r²SCAN single point with independent-particle optics (6 atoms, 432 k-points, 216-point k-mesh for the optics, 110 bands, k·p interpolation between the k-points): 1.7 min on 4 vCPUs (Intel Xeon)."]}}